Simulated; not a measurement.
{"formula": "FeAuSb6", "space_group": "C2/m", "property": "band gap", "method": {"name": "HSE06, without phonons or spin–orbit coupling", "program": "dft", "known_error": "In our tests HSE06 closed several narrow gaps, of up to 0.3 eV, and an optical one of 0.75 eV. A zero can also be false where the real crystal has a lower symmetry."}, "notes": ["The run keeps the crystal's symmetry, so it could miss a gap that needs orbitals or charges to order.", "The remaining notes are on the crystal's structure and ground state.", "r²SCAN puts the magnetic metals Cr, Fe and Co too low in energy beside many of their compounds, so one that has been made can seem unstable, most of all where that element is among its competing phases.", "r²SCAN+rVV10 can give a metal moments that are too large, or that the real one lacks, and can choose the wrong order."], "values": {"band_gap_eV": 0.0, "sizes_of_the_largest_moments_within_atomic_spheres_μB": {"Fe": 1.34}}, "structure": {"cell": {"a": 13.159, "b": 9.282, "c": 9.353, "beta": 134.4}, "sites": [["Fe", "4e", 0.25, 0.25, 0], ["Au", "4f", 0.25, 0.25, 0.5], ["Sb", "4i", 0.1421, 0, 0.2915], ["Sb", "4i", 0.1766, 0, 0.0185], ["Sb", "8j", 0.0156, 0.3449, 0.8577], ["Sb", "8j", 0.1533, 0.1599, 0.6694]], "relaxed_in": "r²SCAN+rVV10", "starting_structure": "a calculated one from the Alexandria database"}, "ground_state": {"method": "r²SCAN+rVV10", "program": "dft", "energy_above_hull_meV_per_atom": 42, "band_gap_eV": 0.0, "band_gap_with_spin_orbit_eV": 0.0, "magnetic_order": "ferromagnetic"}, "notes_on_the_results": {"notes": ["Neither spin has a gap at the Fermi level in HSE06."]}, "run_times": {"this_property": ["HSE06 single point with band energies (16 atoms, 32 k-points, bands at 9 k-points, spin-polarised): 2.5 min on 16 vCPUs (AMD EPYC).", "HSE06 single point (16 atoms, 32 k-points, spin-polarised): 6.2 min on 16 vCPUs (Intel Xeon).", "Together these used 2.3 vCPU-hours."]}}